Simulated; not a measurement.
{"formula": "ScMg2Pt9", "space_group": "P4/mmm", "property": "plasma frequency and Fermi velocity", "method": {"name": "r²SCAN", "program": "The DFT code and BoltzTraP2 26.3.1", "known_error": "In our tests on 28 metals, its plasma frequencies missed the measured ones by 13% in the median and were mostly too high, most of all in the magnets Fe and FeSn, at 1.7 and 2.6 times the measured."}, "notes": ["BoltzTraP2 interpolated the bands from 5000 irreducible k-points. The sums over the Fermi surface are at 300 K, without spin–orbit coupling. The plasma frequency is Drude's, unscreened. All electrons are taken to have one mean free path λ, which isn't calculated. Correlations that make electrons heavier are left out."], "structure": {"cell": {"a": 3.946, "c": 11.826}, "sites": [["Sc", "1a", 0, 0, 0], ["Mg", "2g", 0, 0, 0.3359], ["Pt", "1c", 0.5, 0.5, 0], ["Pt", "2e", 0, 0.5, 0.5], ["Pt", "2h", 0.5, 0.5, 0.3342], ["Pt", "4i", 0, 0.5, 0.1689]], "relaxed_in": "r²SCAN", "starting_structure": "a calculated one from the Alexandria database"}, "values": {"plasma_frequency_eV": 5.29, "rms_fermi_velocity_1e5_m_per_s": 4.48, "resistivity_times_mean_free_path_1e-16_ohm_m2": 8.79, "lowest_plasma_frequency_eV": 4.42, "highest_plasma_frequency_eV": 5.68, "resistivity_times_mean_free_path_along_best_axis_1e-16_ohm_m2": 7.8, "resistivity_times_mean_free_path_along_worst_axis_1e-16_ohm_m2": 11.8}, "ground_state": {"method": "r²SCAN", "program": "dft", "energy_above_hull_meV_per_atom": 1, "magnetic_order": "none"}, "notes_on_the_results": {"notes": ["The plasma frequency is 5.68 eV in the ab plane and 4.42 along c, with a root mean square of 5.29. On their own k-mesh, these sums have 0.82 states per eV and atom at the Fermi level.", "The resistivity times λ is 7.80 × 10⁻¹⁶ Ω m² in the ab plane and 11.8 along c, with a harmonic mean of 8.79."]}, "run_times": {"this_property": ["r²SCAN single point with band energies (12 atoms, 256 k-points, bands at 56 k-points): 20 s on 4 vCPUs (AMD EPYC).", "r²SCAN single point with band energies, 17 runs (12 atoms, 256 k-points): from 12 s (bands at 126 k-points) to 30 s (bands at 833 k-points) on 16 vCPUs (AMD EPYC), summing to 6.6 min.", "BoltzTraP2, band interpolation and Boltzmann transport, 5 runs (12 atoms, 11 bands): from 6 s (56 irreducible k-points) to 45 s (1,800 irreducible k-points) on 4 vCPUs (AMD EPYC), summing to 79 s.", "BoltzTraP2, band interpolation and Boltzmann transport (12 atoms, 11 bands, 5,000 irreducible k-points): 2.1 min on 32 vCPUs (Intel Xeon).", "Together these used 3.0 vCPU-hours."]}}